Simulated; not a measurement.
{"formula": "CaCo2F6", "space_group": "P-31m", "property": "surface energy and band edges", "of": {"face": "(1 1 -2 0)", "termination": "2 F, with F at 0.11 Å beneath it as cut"}, "method": {"name": "r²SCAN+U (U = 2.3 eV on Co) on a slab, with HSE06 for the band edges that are marked so", "program": "dft", "known_error": "Magnets with a gap are untested, and on ten faces of other crystals ionisation energies were on average 0.8 eV too low in r²SCAN and 0.4 eV off in HSE06, and up to 1.7 and 1.1 too low. No slab in those tests had a U."}, "notes": ["The slab was started in the crystal's magnetic order, and no other was tried at the face.", "The moments are sizes, for each element's outermost atoms, however deep those lie. Each is within a sphere whose radius is about 0.4 of its atom's shortest bond, so a change in that bond at the face changes the value by that alone.", "The cut breaks 9.0 Co–F (2.04 Å) and 4.5 Ca–F (2.27 Å) bonds per nm², for the two new faces together.", "In the slab's middle, the orbitals that have a U started from the crystal's own filling. Near its faces they went on from a thinner slab's, which had started from that too. The free atoms were slightly shaken. The outer ions' other fillings weren't searched, and one may lie lower.", "The slab is bare and stoichiometric. A learned potential (PET-OMat) chose its cut and starting positions, from which r²SCAN+U relaxed it, with its middle held. A reconstruction may have been missed.", "The remaining notes are on the crystal's structure and ground state.", "In our tests on five chlorides and bromides, the gap in r²SCAN with a U was up to 1.5 eV too narrow. We have tested no fluoride, whose gap may be several eV too narrow.", "r²SCAN+U can choose the wrong magnetic order, or give one to a crystal that really has none."], "caution": "Some of these results are doubtful; see the notes after them.", "values": {"surface_energy_J_per_m2": 0.7, "ionisation_energy_eV": 7.09, "electron_affinity_eV": 3.16, "ionisation_energy_hse06_eV": 7.59, "electron_affinity_hse06_eV": 2.52, "gap_at_face_eV": 3.94, "tensile_surface_stress_averaged_over_directions_N_per_m": 0.6, "outer_atoms_move_out_from_slab_middle_A": {"F": -0.11}, "moment_within_spheres_of_topmost_atoms_μB": {"Co": 2.57}, "their_moment_within_spheres_in_the_crystal_μB": {"Co": 2.65}}, "structure": {"cell": {"a": 5.313, "c": 4.817}, "sites": [["Ca", "1a", 0, 0, 0], ["Co", "2d", "1/3", "2/3", 0.5], ["F", "6k", 0.3475, 0, 0.2757]], "relaxed_in": "r²SCAN+U (U = 2.3 eV on Co)", "starting_structure": "a calculated one from the Alexandria database", "slab": {"atoms": 54, "thickness_A": 15.9, "surface_cell": {"a": 4.82, "b": 9.2, "gamma": 90.0}}}, "ground_state": {"method": "r²SCAN+U", "program": "dft", "energy_above_hull_meV_per_atom": 26, "magnetic_order": "ferromagnetic", "kind_of_order_is_decided_in_this_method": false}, "notes_on_the_results": {"notes": ["In HSE06 the crystal and the slab may have their open shells in different states, so its band edges are less sure.", "The remaining notes are on the crystal's structure and ground state.", "The magnetic order is undecided, since the lowest states are too close to rank with confidence.", "The gap depends on the order: in r²SCAN+U and on the same k-points, another state, with opposed spins and no net moment, has a gap that is 0.05 eV wider."]}, "run_times": {"this_property": ["The learned potential PET-OMat, first guess at the structure, which DFT may not use (9 atoms): 12 s on 4 vCPUs (AMD EPYC).", "The learned potential PET-OMat, screening and relaxations of candidate slabs, 3 runs (at most 96 atoms): from 65 s (1 face) to 5.5 min (12 faces) on 16 vCPUs (AMD EPYC), summing to 7.9 min.", "r²SCAN+U relaxation in a fixed cell, 12 runs (spin-polarised): from 19 s (9 atoms, 96 k-points, 5 steps) to 4.6 min (90 atoms, 8 k-points, cell with vacuum, 6 steps) on 16 vCPUs (Intel Xeon), summing to 24 min.", "r²SCAN+U single point, 4 runs (spin-polarised): from 22 s (9 atoms, 96 k-points) to 65 s (18 atoms, 72 k-points) on 4 vCPUs (Intel Xeon), summing to 2.7 min.", "r²SCAN+U single point, 12 runs (spin-polarised, cell with vacuum): from 21 s (36 atoms, 6 k-points) to 3.0 min (54 atoms, 15 k-points) on 16 vCPUs, summing to 15 min.", "r²SCAN+U single point with band energies, 4 runs (spin-polarised, cell with vacuum): from 3.9 min (54 atoms, 15 k-points, bands at 22 k-points) to 8.5 min (90 atoms, 12 k-points, bands at 22 k-points) on 16 vCPUs (Intel Xeon), summing to 21 min.", "r²SCAN+U single point with band energies, 2 runs (9 atoms, bands at 1 k-point, spin-polarised): 14 s (4×4×4 k-mesh) and 17 s (80 k-points) on 4 vCPUs (Intel Xeon).", "HSE06 single point (9 atoms, 4×4×4 k-mesh, spin-polarised): 12 s on 16 vCPUs (AMD EPYC).", "HSE06 single point, 4 runs (spin-polarised, cell with vacuum): from 27 min (27 atoms, 9 k-points) to 2.4 h (54 atoms, 6 k-points) on 16 vCPUs (Intel Xeon), summing to 4.1 h.", "Together these used 84 vCPU-hours.", "These runs were for 4 cuts of its faces together."]}}